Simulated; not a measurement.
{"defect": "N in place of O", "place": "10.0 Å from the electrode's outer plane at interface 1, in the monoclinic HfO₂", "stack": "monoclinic HfO₂(010) between TiN(001) electrodes with 3.7 more O per nm²", "series": ["N in place of O, in a stack of monoclinic HfO₂(010) between TiN(001) electrodes with 3.7 more O per nm², by its depth", "Impurities in place of O in the middle of the oxide, in a stack of monoclinic HfO₂(010) between TiN(001) electrodes with 3.7 more O per nm², by the element", "N in place of O in the middle of the oxide, for monoclinic HfO₂ between electrodes, by the electrode"], "model": "The clean cell has 296 atoms and an area of 107 Å², with sides of 10.6 and 10.7 Å. It repeats the electrode and the oxide with no vacuum, so it's a shorted capacitor with two interfaces, whose outer planes of metal are 21.8 Å apart. The electrode is 5 atomic planes of rock-salt TiN(001). It's strained by +2.5% and −3.0% in the plane, to fit the oxide, which has r²SCAN's lattice. The oxide has 4 O atoms beyond its formula for each interface. From interface 1 to 2, its planes of 8 cations have 12, 16, 16, 16, 16, 16, 16 and 12 O atoms before, between and after them. The learned potential PET-MAD annealed its faces from 2200 K, with springs that kept the electrode whole and the layers from mixing. r²SCAN took the lowest of 3 such stacks, tried 14 local disturbances on it (none of the last round lowered it by over 0.06 eV), and relaxed its atoms and period. It is one model, and a real interface has many structures. ", "method": "Plane-wave PAW DFT, with waves that fade out about a cutoff of 510 eV and end at 561, a shifted 2×2×1 k-mesh and 0.2 eV of Gaussian smearing, extrapolated to none. The meta-GGA r²SCAN and the screened hybrid HSE06 each relaxed all the atoms, and the meta-GGA LAK is a single point on r²SCAN's structures. Each functional's last run had a search for lower electronic states, and a free spin unless a note says otherwise. A hybrid gives the oxide the widest gap of these, and is the least suited to the metal. The learned potential PET-MAD relaxed 13 starts at this site. r²SCAN relaxed 2 of the resulting forms, and then the lowest with its ions moved as for a higher and a lower charge. HSE06 began from r²SCAN's lowest, from any near rival of another charge, and with those moves if a level lay near the Fermi level. Before r²SCAN's lowest form was chosen, another learned potential relaxed 64 distortions of the best so far, which gave no new form to try. The lattice is the clean stack's. Every formation energy includes r²SCAN's step to a 4×4×1 mesh, which is −0.00 eV. The oxide's band edges are its bulk's in the same functional, lined up by the potential at its inner atoms. The cell is neutral, so any charge on the defect comes from the electrodes, whose Fermi level sets it. Every value is for this cell's 9.4 × 10¹³ defects per cm², with no correction to a lone defect. Inside the oxide that density favours smaller charges, lowers a positive defect's levels and raises a negative one's. No value has vibrations or temperature.", "known_errors": "Against 10 measured barriers for electrons, in stacks with stoichiometric interfaces, HSE06 was 1.34 eV off on average (42% of their size), mostly too low. That failed our check, as it did no better between like cases than predicting no change. Against 8 measured barriers for electrons, in stacks with oxidised interfaces, HSE06 was 0.80 eV off on average (25% of their size), mostly too low. That failed our check, as it did no better between like cases than predicting no change. A defect's shift of the barrier had the measured sign in 9 of 9 cases in HSE06, as a median over sites, though 7 of those medians were under 0.1 eV. No formation energy or size of a shift was checked. Where this model's barriers differ from a real gate's, a defect inside the oxide can take another charge there, and its energy differs by about its charge times that. In r²SCAN, doubling the cell's area (at one k-point) lowered the formation energies of charged defects inside the oxide by 0.07 to 0.21 eV in HfO₂ (four cases, averaging 3.5% of their mean size) and by 0.4 to 0.5 eV in SiO₂ (three, 23%). It moved two in amorphous Al₂O₃ by −0.1 and +0.7 eV, the second of which had rebuilt the small cell's glass, and two at an interface by up to 0.06 eV. A harder search, from other random starts, agreed within 0.02 eV in 22 of 23 sampled cases, and lowered one O vacancy in a glass by 1.4 eV (23%). Both used only PET-MAD. Further starts from another learned potential lowered 5 of 50 cases by over 0.1 eV, by a median of 0.4 eV (19%) and up to 4.8, and the method says whether this case had those. No search annealed, so a lower form can still be missed, above all in a glass.", "conventions": "A formation energy exchanges atoms with N₂ molecules and O₂ molecules. Edges and peaks count from the Fermi level, and the near atoms' places from the defect, with z rising through the oxide from interface 1 to 2. The barrier runs from the Fermi level to the oxide's conduction edge, and HSE06's is for its own relaxed stack. The bands' shift fades towards a far electrode because the two are shorted. A peak is one in the density of Kohn–Sham states on the oxide's atoms near the defect, between −5 and +2.8 eV, and isn't a charge transition level. An orbital of both spins that lay wholly on those atoms would count as two states. The defect's charge state counts from the clean site, and is inferred from the count of electrons, the spin and the electrode's gain of Bader electrons, where those agree. Other charge states are given if they were found within 0.7 eV in r²SCAN, or 0.35 in HSE06. The electrode's gain is a tenth to four fifths of the charge, since the oxide's polarisation offsets part of it, and its outer layer can take part.", "the_site_in_the_clean_stack_in_r²SCAN": [{"atom": "O198", "bonds_angstrom": ["Hf 2.03", "Hf 2.06", "Hf 2.13"], "bader_charge": -1.34}], "formation_energy_eV": {"HSE06": 3.97, "LAK": 4.15, "r²SCAN": 4.09}, "inferred_charge_state": {"HSE06": "−1", "LAK": "−1", "r²SCAN": "−1"}, "electron_barrier_of_the_clean_interface_eV": {"HSE06": 1.87, "LAK": 1.81, "r²SCAN": 1.71}, "agreement_of_the_functionals": {"formation_energy": "the same sign in all, with a spread of 0.18 eV, or 4% of its mean size"}, "relaxed_structure": {"HSE06": {"bonds_angstrom": {"N297": {"Hf182": 1.98, "Hf206": 2.01, "Hf202": 2.06}}, "largest_move_of_a_host_atom_angstrom": {"within 5 Å": 0.09, "beyond": 0.05}, "near_atoms_angstrom": {"N297": [0.0, 0.0, 0.0], "Hf182": [0.92, -1.03, -1.42], "Hf206": [0.03, 1.67, 1.12], "Hf202": [-1.66, -1.02, 0.68], "O192": [-0.49, -2.52, -0.42], "O210": [-1.7, 0.66, 1.88], "O185": [-2.7, 0.01, -0.75], "O186": [2.68, -0.03, -0.8], "O222": [0.98, 0.67, 2.64], "O194": [1.32, 2.6, -0.33], "O174": [1.03, 0.62, -2.69], "O190": [-1.34, 2.63, -0.4], "O218": [-0.34, -1.96, 2.28], "O195": [2.16, -2.46, -0.35], "O170": [-0.34, -1.92, -2.98], "Hf208": [0.87, -3.32, 1.13], "Hf177": [-2.58, 1.71, -1.87]}}, "r²SCAN": {"bonds_angstrom": {"N297": {"Hf182": 1.98, "Hf206": 2.01, "Hf202": 2.07}}, "largest_move_of_a_host_atom_angstrom": {"within 5 Å": 0.09, "beyond": 0.06}}}, "electrons": {"HSE06": {"oxide_edges_nearest_the_defect_in_the_clean_stack_eV": {"valence": -3.81, "conduction": 1.87}, "those_edges_as_the_layer_of_defects_shifts_them_eV": {"valence": -3.47, "conduction": 2.22}, "peaks_that_it_adds_in_that_gap": [{"eV": -3.36, "state": "filled", "states_on_the_near_atoms": 1.2, "mostly_on": ["N297", "Hf182"]}, {"eV": -2.88, "state": "filled", "states_on_the_near_atoms": 1.7, "mostly_on": ["N297"]}, {"eV": -2.47, "state": "filled", "states_on_the_near_atoms": 1.9, "mostly_on": ["N297"]}], "bader_electrons_gained_by_the_electrode": -0.44, "bader_charges": {"N297": -1.7, "Hf182": 2.67, "Hf206": 2.7, "Hf202": 2.71}, "their_changes_from_the_clean_stack": {"Hf182": -0.1, "Hf206": -0.08, "Hf202": -0.07}, "spin_on_the_near_atoms_muB": 0.0, "shift_of_the_oxide's_bands_eV_by_distance_from_that_interface": {"4 Å": 0.14, "7 Å": 0.29, "11 Å": 0.34, "15 Å": 0.24, "18 Å": 0.12}}, "LAK": {"oxide_edges_nearest_the_defect_in_the_clean_stack_eV": {"valence": -2.99, "conduction": 1.81}, "those_edges_as_the_layer_of_defects_shifts_them_eV": {"valence": -2.69, "conduction": 2.11}, "peaks_that_it_adds_in_that_gap": [{"eV": -2.19, "state": "filled", "states_on_the_near_atoms": 1.7, "mostly_on": ["N297"]}, {"eV": -1.82, "state": "filled", "states_on_the_near_atoms": 1.9, "mostly_on": ["N297"]}], "bader_electrons_gained_by_the_electrode": -0.45, "bader_charges": {"N297": -1.72, "Hf182": 2.68, "Hf206": 2.71, "Hf202": 2.72}, "their_changes_from_the_clean_stack": {"Hf182": -0.09, "Hf206": -0.07, "Hf202": -0.06}, "spin_on_the_near_atoms_muB": 0.0, "shift_of_the_oxide's_bands_eV_by_distance_from_that_interface": {"4 Å": 0.09, "7 Å": 0.25, "11 Å": 0.29, "15 Å": 0.2, "18 Å": 0.08}}, "r²SCAN": {"oxide_edges_nearest_the_defect_in_the_clean_stack_eV": {"valence": -2.87, "conduction": 1.71}, "those_edges_as_the_layer_of_defects_shifts_them_eV": {"valence": -2.58, "conduction": 2.0}, "peaks_that_it_adds_in_that_gap": [{"eV": -1.92, "state": "filled", "states_on_the_near_atoms": 3.5, "mostly_on": ["N297"]}], "bader_electrons_gained_by_the_electrode": -0.43, "bader_charges": {"N297": -1.66, "Hf182": 2.63, "Hf206": 2.65, "Hf202": 2.67}, "their_changes_from_the_clean_stack": {"Hf182": -0.1, "Hf206": -0.07, "Hf202": -0.06}, "spin_on_the_near_atoms_muB": 0.0, "shift_of_the_oxide's_bands_eV_by_distance_from_that_interface": {"4 Å": 0.09, "7 Å": 0.24, "11 Å": 0.28, "15 Å": 0.19, "18 Å": 0.07}}}, "run_times": ["search of the defect's forms with the learned potential PET-MAD (296 atoms): 183 s on 16 vCPUs (AMD EPYC).", "relaxation with r²SCAN (296 atoms): 136 s on 16 vCPUs (AMD EPYC).", "single point with r²SCAN, 4 runs (296 atoms): 256 to 952 s each on 32 vCPUs (AMD EPYC).", "relaxation with r²SCAN (296 atoms): 30 s on one H200.", "relaxation with r²SCAN (296 atoms): 30 s on one H100.", "relaxation with r²SCAN, 2 runs (296 atoms): 436 to 489 s each on 32 vCPUs (AMD EPYC).", "relaxations with a learned potential, and not DFT (296 atoms): 14 s on one shared H100.", "single point with HSE06 (296 atoms): 221 s on one H100.", "relaxation with HSE06, 2 runs (296 atoms): 43 to 59 s each on one H100.", "single point with HSE06, 2 runs (296 atoms): 195 to 228 s each on one H200.", "single point with LAK, 2 runs (296 atoms): 731 to 837 s each on 32 vCPUs (AMD EPYC)."]}